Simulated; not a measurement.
{"formula": "YInGa2S6", "space_group": "C2/c", "property": "band gap", "method": {"name": "HSE06, without phonons or spin–orbit coupling, but for the values that name the coupling", "program": "dft", "known_error": "In our tests on 150 semiconductors to which it gave 1 to 4 eV, HSE06 missed the measured gap by 0.3 eV on average, and was up to about 1 eV too narrow in ionic ones."}, "notes": ["Coordinates of k are in the reciprocal axes of the conventional cell."], "values": {"band_gap_eV": 2.36, "gap_type": "indirect", "valence_top_at": "zone-boundary point k = (1, 0, 0)", "conduction_bottom_at": "Γ", "least_direct_gap_eV": 2.39, "least_direct_gap_at": "Γ", "band_gap_with_spin_orbit_eV": 2.36}, "structure": {"cell": {"a": 12.234, "b": 11.621, "c": 6.551, "beta": 101.7}, "sites": [["Y", "4e", 0, 0.0978, 0.25], ["In", "4e", 0, 0.7166, 0.25], ["Ga", "8f", 0.1886, 0.4145, 0.2881], ["S", "8f", 0.1185, 0.0926, 0.6478], ["S", "8f", 0.1269, 0.2552, 0.1042], ["S", "8f", 0.1387, 0.4206, 0.608]], "relaxed_in": "r²SCAN", "starting_structure": "a calculated one from the Alexandria database"}, "ground_state": {"method": "r²SCAN", "program": "dft", "energy_above_hull_meV_per_atom": 51, "band_gap_eV": 1.79, "magnetic_order": "none"}, "notes_on_the_results": {"notes": ["Spin–orbit coupling doesn't change the gap in r²SCAN on this structure, and so is taken not to change HSE06's."]}, "run_times": {"this_property": ["HSE06 single point with band energies (20 atoms, 24 k-points, bands at 6 k-points): 32 s on 16 vCPUs (AMD EPYC).", "r²SCAN+SOC single point with band energies (20 atoms, 24 k-points, with a search for the band edges over many further k-points): 19 s on 16 vCPUs (AMD EPYC).", "Together these used 14 vCPU-minutes.", "Of these, the runs added for a study of the band edges with spin–orbit coupling (methods run: r²SCAN+SOC) used 5.1 vCPU-minutes.", "A calculation may also rest on runs that weren't added for it."]}}